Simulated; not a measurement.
{"formula": "C20H12ClFO2S", "space_group": "P-1", "property": "spin–orbit splittings at the band edges", "method": {"name": "r²SCAN with spin–orbit coupling", "program": "dft", "known_error": "In our tests on 11 semiconductors with no atom heavier than tellurium, r²SCAN's split-off energies were typically 5% under the measured ones (in Carrier and Wei, arXiv:cond-mat/0403409), while its gaps are usually too narrow, and its spin splittings have had only one test against measurement (Sakano et al., arXiv:1205.3005)."}, "notes": ["The bands, and so the gap, were made self-consistent with spin–orbit coupling, with no atom moved.", "The crystal has an inversion, which with time reversal keeps every level twofold, so no band's spins are split.", "Coordinates of k are in the reciprocal axes of the conventional cell.", "The remaining notes are on the crystal's structure and ground state.", "In a crystal of molecules, the gap in r²SCAN+rVV10 was typically 35 to 45% narrower than by G₀W₀ in our tests."], "values": {"r²SCAN_gap_without_the_coupling_eV": 2.57, "r²SCAN_gap_with_the_coupling_eV": 2.57, "valence_top_at": "Γ", "conduction_bottom_at": "zone-boundary point k = (0, 0.5, 0.5)", "valence_spin_splitting_meV": 0, "valence_spin_splitting_coefficient_α_eV_Å": 0, "conduction_spin_splitting_meV": 0, "conduction_spin_splitting_coefficient_α_eV_Å": 0}, "structure": {"cell": {"a": 8.248, "b": 9.231, "c": 11.003, "alpha": 73.64, "beta": 84.69, "gamma": 72.71}, "sites": [["C", "2i", 0.0089, 0.4302, 0.2852], ["C", "2i", 0.0167, 0.9779, 0.1939], ["C", "2i", 0.0298, 0.9392, 0.715], ["C", "2i", 0.1097, 0.0509, 0.8632], ["C", "2i", 0.1116, 0.2914, 0.2647], ["C", "2i", 0.1154, 0.5287, 0.6191], ["C", "2i", 0.1244, 0.6347, 0.5008], ["C", "2i", 0.1459, 0.4954, 0.1053], ["C", "2i", 0.2009, 0.3307, 0.1473], ["C", "2i", 0.1984, 0.8867, 0.6781], ["C", "2i", 0.2048, 0.5825, 0.9959], ["C", "2i", 0.2299, 0.3776, 0.6452], ["C", "2i", 0.245, 0.591, 0.4117], ["C", "2i", 0.2787, 0.9975, 0.8285], ["C", "2i", 0.32, 0.2465, 0.0749], ["C", "2i", 0.3235, 0.916, 0.7359], ["C", "2i", 0.3262, 0.4985, 0.9258], ["C", "2i", 0.3557, 0.4404, 0.4418], ["C", "2i", 0.3513, 0.3318, 0.5571], ["C", "2i", 0.3809, 0.334, 0.9663], ["H", "2i", 0.0349, 0.7511, 0.4762], ["H", "2i", 0.0764, 0.1165, 0.9339], ["H", "2i", 0.1495, 0.9372, 0.1688], ["H", "2i", 0.161, 0.7099, 0.9662], ["H", "2i", 0.224, 0.2951, 0.736], ["H", "2i", 0.2532, 0.6714, 0.32], ["H", "2i", 0.2323, 0.8238, 0.6055], ["H", "2i", 0.3757, 0.0226, 0.8722], ["H", "2i", 0.3644, 0.1195, 0.1039], ["H", "2i", 0.3797, 0.5596, 0.8403], ["H", "2i", 0.4426, 0.216, 0.5781], ["H", "2i", 0.4553, 0.878, 0.7076], ["O", "2i", 0.0287, 0.5549, 0.1876], ["O", "2i", 0.2989, -0.0034, 0.3284], ["S", "2i", 0.1318, 0.0974, 0.3613], ["Cl", "2i", 0.4639, 0.7653, 0.1236], ["F", "2i", 0.4733, 0.3979, 0.355]], "relaxed_in": "r²SCAN+rVV10", "starting_structure": "a measured one from the Crystallography Open Database"}, "ground_state": {"method": "r²SCAN+rVV10", "program": "dft", "energy_above_hull_meV_per_atom": 268, "magnetic_order": "none"}, "notes_on_the_results": {"notes": ["Without the coupling, neither edge is a threefold level that lies clear of the other bands, so no split-off energy is given.", "The remaining notes are on the crystal's structure and ground state.", "Its volume ends 5% smaller than in the measured structure from which it began. The calculation leaves out thermal and zero-point expansion."]}, "run_times": {"this_property": ["r²SCAN single point, 2 runs (74 atoms): 11 s (18 k-points) and 59 s (60 k-points) on 16 vCPUs.", "r²SCAN single point with band energies, 3 runs (74 atoms, 18 k-points): from 33 s (bands at 53 k-points) to 78 s (bands at 94 k-points) on 16 vCPUs (Intel Xeon), summing to 2.4 min.", "r²SCAN+SOC single point with band energies (74 atoms, 18 k-points, with a search for the band edges over many further k-points): 59 s on 16 vCPUs (Intel Xeon).", "Together these used 73 vCPU-minutes."]}}